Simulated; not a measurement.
{"formula": "Ca2Mg", "space_group": "I4/mmm", "property": "Bader charges", "method": {"name": "r²SCAN, with Bader's analysis of the density", "program": "our DFT code", "known_error": "In our tests on over 100 crystals, our DFT code's and VASP's mean charges of an element differed by 0.01 e in the median, and by about 0.3 e at most, in perchlorates, where our DFT code's match a calculation with all the electrons."}, "notes": ["A Bader charge is not an oxidation state: in a salt it's usually smaller, and in an alloy it also counts how the atoms share the space.", "Our own script averages the atoms' charges, and gives any maximum of the density on a bond between two like atoms of a non-metal or metalloid to those atoms.", "Electrons between the atoms, as in an electride, count as an atom's unless the density has a maximum there."], "structure": {"cell": {"a": 3.959, "c": 13.548}, "sites": [["Ca", "4e", 0, 0, 0.3529], ["Mg", "2a", 0, 0, 0]], "relaxed_in": "r²SCAN", "starting_structure": "a calculated one from the Alexandria database"}, "values": {"mean_charges_e": {"Ca": 1.07, "Mg": -2.15}, "mean_basin_volumes_Å3": {"Ca": 22.0, "Mg": 62.2}}, "ground_state": {"method": "r²SCAN", "program": "our DFT code", "energy_above_hull_meV_per_atom": 17, "magnetic_order": "none"}, "run_times": {"this_property": ["Our DFT code, r²SCAN single point with Bader charges (3 atoms, 2,304 k-points): 13 s on 4 vCPUs (AMD EPYC)."]}}